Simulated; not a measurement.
{"formula": "Y2Ni2Se", "space_group": "R-3m", "property": "orbital make-up of the electronic states", "method": {"name": "r²SCAN, with Löwdin's projections of the states", "program": "our DFT code", "known_error": "In our tests on 61 crystals, our DFT code and VASP agreed within 0.05 eV on a centre and 1 point on a share nine times in ten, but another choice of orbitals often changes a share by 10 to 60% of itself, and typically moves a centre by 0.1 eV, or by 0.3 for an early metal's d and 0.7 for a metal's p."}, "notes": ["Our DFT code projects the states on free atoms' orbitals, made orthogonal by Löwdin's method, and our own script averages over energy, so counts and shares are approximate.", "A shell's centre is the mean energy of the middle 80% of its filled states, over all its element's atoms, and its marks are the means around their 10% and 90% points. Its count includes its share of the bonds, so a formally empty shell has one too.", "Energies are from the Fermi level, and states are counted down to −12 eV, or −17 for Y 4d and Se 4p. A shell may have gaps between its marks, so its centre is a mean and needn't be a level. Weight in a distant band can pull a mark far out, and the centre too.", "Densities of states are of both spins, and are converged to about 5%, except beside narrow peaks and in dips. Those at the Fermi level are averaged over about 0.1 eV, so beside a steep edge they take in its tail.", "The rest of the states lies in shells that aren't named, such as most elements' outer s, or in no orbital, as between the atoms. Most metals' empty p shells aren't projected on, so their neighbours' counts and shares take in part of that weight.", "The d shell of Y is wide enough to take in part of the neighbours' states, so its weight in the filled states and at the Fermi level can be too high.", "These states are calculated without spin–orbit coupling, which would split Se 4p."], "caution": "The crystal's structure or ground state is in some doubt; see the notes after the results.", "values": {"filled_shells": {"Y 4d": {"electrons_per_atom": 2.1, "centre_eV": -2.99, "lower_mark_eV": -6.5, "upper_mark_eV": -0.5}, "Ni 3d": {"electrons_per_atom": 8.8, "centre_eV": -2.31, "lower_mark_eV": -3.5, "upper_mark_eV": -1.0}, "Se 4p": {"electrons_per_atom": 4.7, "centre_eV": -4.29, "lower_mark_eV": -5.4, "upper_mark_eV": -2.8}}, "states_at_the_fermi_level_per_eV_per_atom": 0.57, "mean_states_per_eV_per_atom_in_ranges_from_the_fermi_level": {"−1.5 to 0 eV": 0.72, "−0.3 to 0 eV": 0.44, "0 to 0.3 eV": 0.7, "0 to 1.5 eV": 0.79}, "shares_at_the_fermi_level_percent": {"Ni 3d": 56, "Y 4d": 29, "Se 4p": 2, "the rest": 13}, "states_at_the_fermi_level_per_eV_per_atom_of_its_element": {"Y 4d": 0.41, "Ni 3d": 0.79, "Se 4p": 0.048}}, "structure": {"cell": {"a": 3.935, "c": 22.666}, "sites": [["Y", "6c", 0, 0, 0.4176], ["Ni", "6c", 0, 0, 0.1694], ["Se", "3a", 0, 0, 0]], "relaxed_in": "r²SCAN", "starting_structure": "a calculated one from the Alexandria database"}, "ground_state": {"method": "r²SCAN", "program": "our DFT code", "energy_above_hull_meV_per_atom": 0, "magnetic_order": "antiferromagnetic", "kind_of_order_is_decided_in_this_method": false}, "notes_on_the_results": {"notes": ["Within 1.5 eV of the Fermi level the density of states, per eV and atom and averaged over about 0.1 eV, is highest (1.16) at the lower end of that range. Within 1.5 eV of the Fermi level it is lowest (0.45) at −0.10 eV.", "The remaining notes are on the crystal's structure and ground state.", "The magnetic order is undecided, since the lowest states are too close to rank with confidence. DFT often gives a metal weak moments that the real one lacks, so this one's may not be real."]}, "run_times": {"this_property": ["Our DFT code, r²SCAN single point with density of states (10 atoms, 11×11×11 k-mesh, 19×19×19 k-mesh for the density of states, spin-polarised): 90 s on 16 vCPUs (AMD EPYC)."]}}